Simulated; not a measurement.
{"formula": "LaYIn6", "space_group": "P4/mmm", "property": "plasma frequency and Fermi velocity", "method": {"name": "r²SCAN", "program": "The DFT code and BoltzTraP2 26.3.1", "known_error": "In our tests on 28 metals, its plasma frequencies missed the measured ones by 13% in the median and were mostly too high, most of all in the magnets Fe and FeSn, at 1.7 and 2.6 times the measured."}, "notes": ["BoltzTraP2 interpolated the bands from 4200 irreducible k-points. The sums over the Fermi surface are at 300 K, without spin–orbit coupling. The plasma frequency is Drude's, unscreened. All electrons are taken to have one mean free path λ, which isn't calculated. Correlations that make electrons heavier are left out."], "structure": {"cell": {"a": 4.697, "c": 9.362}, "sites": [["La", "1a", 0, 0, 0], ["Y", "1b", 0, 0, 0.5], ["In", "1c", 0.5, 0.5, 0], ["In", "1d", 0.5, 0.5, 0.5], ["In", "4i", 0, 0.5, 0.2574]], "relaxed_in": "r²SCAN", "starting_structure": "a calculated one from the Materials Project"}, "values": {"plasma_frequency_eV": 5.77, "rms_fermi_velocity_1e5_m_per_s": 8.03, "resistivity_times_mean_free_path_1e-16_ohm_m2": 12.9, "lowest_plasma_frequency_eV": 5.73, "highest_plasma_frequency_eV": 5.85, "resistivity_times_mean_free_path_along_best_axis_1e-16_ohm_m2": 12.6, "resistivity_times_mean_free_path_along_worst_axis_1e-16_ohm_m2": 13.0}, "ground_state": {"method": "r²SCAN", "program": "dft", "energy_above_hull_meV_per_atom": 3, "magnetic_order": "none"}, "notes_on_the_results": {"notes": ["The plasma frequency is 5.73 eV in the ab plane and 5.85 along c, with a root mean square of 5.77. On their own k-mesh, these sums have 0.51 states per eV and atom at the Fermi level.", "The resistivity times λ is 13.0 × 10⁻¹⁶ Ω m² in the ab plane and 12.6 along c, with a harmonic mean of 12.9."]}, "run_times": {"this_property": ["r²SCAN single point with band energies, 2 runs (8 atoms, 216 k-points): 14 s (bands at 50 k-points) and 18 s (bands at 108 k-points) on 4 vCPUs (AMD EPYC).", "r²SCAN single point with band energies, 10 runs (8 atoms, 216 k-points): from 12 s (bands at 252 k-points) to 65 s (bands at 2,100 k-points) on 16 vCPUs (AMD EPYC), summing to 4.1 min.", "BoltzTraP2, band interpolation and Boltzmann transport, 5 runs (8 atoms, 5 bands): from 10 s (50 irreducible k-points) to 23 s (1,617 irreducible k-points) on 4 vCPUs (Intel Xeon), summing to 69 s.", "BoltzTraP2, band interpolation and Boltzmann transport (8 atoms, 5 bands, 4,200 irreducible k-points): 96 s on 32 vCPUs (AMD EPYC).", "Together these used 2.1 vCPU-hours."]}}